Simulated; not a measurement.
{"formula": "Sn2SiS4", "space_group": "P2_1/c", "property": "electronic permittivity and Born charges", "method": {"name": "HSE06 perturbation theory, with the ions held, on the structure from r²SCAN+rVV10", "program": "dft", "known_error": "In our tests of HSE06 on 19 crystals without moments, the electronic permittivity was typically 2% from the measured one, and at worst 35% too low."}, "notes": ["The indices and the reflectance, at normal incidence, hold well below the gap and above the vibrations, and the polarisability is by Clausius and Mossotti's relation. A single permittivity is a mean over directions, and the single index and the reflectance follow from the mean electronic permittivity. The principal indices are listed lowest first, and the birefringence is their spread.", "Tensors have x along a and y in the plane of a and b, and a Born tensor is that of the atom at its site's listed position, with a row for each direction of the field. An element's sites are numbered in the structure's order.", "The structure's stability wasn't tested in HSE06.", "The values leave out spin–orbit coupling.", "The remaining notes are on the crystal's structure and ground state.", "The gap in r²SCAN+rVV10 is typically 20 to 30% too narrow, by our tests."], "values": {"electronic_permittivity": 7.05, "refractive_index": 2.65, "principal_refractive_indices": [2.594, 2.607, 2.76], "birefringence": 0.167, "reflectance_below_the_gap": 0.205, "electronic_polarisability_Å3_per_formula_unit": 27.3, "electronic_permittivity_tensor": [[6.8, 0, -0.09], [0, 6.73, 0], [-0.09, 0, 7.61]], "born_charges_e": [{"site": "Sn1", "mean": 3.36, "tensor": [[3.57, -0.18, 0.19], [-0.14, 2.94, 0.03], [0.36, -0.19, 3.57]]}, {"site": "Sn2", "mean": 3.42, "tensor": [[2.85, 0.52, -0.16], [0.28, 3.74, 0.46], [-0.39, 0.63, 3.66]]}, {"site": "Si", "mean": 2.68, "tensor": [[2.95, -0.48, -0.57], [-0.15, 1.41, 0], [-0.48, 0.65, 3.68]]}, {"site": "S1", "mean": -2.34, "tensor": [[-2.58, -0.9, 0.54], [-0.57, -2.11, -0.46], [0.79, -0.54, -2.33]]}, {"site": "S2", "mean": -2.27, "tensor": [[-2.29, 0.12, -0.55], [0.15, -2.23, -0.1], [-0.55, 0.09, -2.28]]}, {"site": "S3", "mean": -2.53, "tensor": [[-2.73, 0.24, 0.3], [0.07, -1.73, -0.34], [0.12, -0.2, -3.12]]}, {"site": "S4", "mean": -2.33, "tensor": [[-1.76, -0.4, 0.25], [-0.37, -2.02, 0.35], [0.15, -0.11, -3.2]]}]}, "structure": {"cell": {"a": 8.238, "b": 8.309, "c": 11.225, "beta": 117.19}, "sites": [["Sn", "4e", 0.0059, 0.2409, 0.3932], ["Sn", "4e", 0.4503, 0.1519, 0.6955], ["Si", "4e", 0.2946, 0.7152, 0.48], ["S", "4e", 0.0652, 0.6313, 0.9139], ["S", "4e", 0.2469, 0.5364, 0.599], ["S", "4e", 0.3037, 0.6199, 0.3058], ["S", "4e", 0.4516, 0.1792, 0.3961]], "relaxed_in": "r²SCAN+rVV10", "starting_structure": "a calculated one from the Materials Project"}, "ground_state": {"method": "r²SCAN+rVV10", "program": "dft", "energy_above_hull_meV_per_atom": 6, "magnetic_order": "none"}, "run_times": {"this_property": ["HSE06 single point (28 atoms, 12 k-points): 77 s on 16 vCPUs (Intel Xeon).", "HSE06 DFPT permittivity and Born charges with their ground state (28 atoms, 12 k-points, further k-points of its own for the field's response): 2.7 min on 32 vCPUs (Intel Xeon).", "Together these used 1.8 vCPU-hours."]}}